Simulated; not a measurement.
{"formula": "NbFeSi", "space_group": "Pnma", "property": "magnetic moments under pressure", "method": {"name": "r²SCAN, from cells of slightly less and more volume with the shape and atoms relaxed, at 0 K", "program": "dft", "known_error": "In our tests of r²SCAN on three strongly magnetic metals, the net moment's fall with pressure was within 12% of the measured one in two of them, but three times too small in YFe₂, and in 29 crystals whose d ln m/d ln V was 1 or more, another meta-GGA found no magnetic order in half, and typically differed by a factor of two in the rest."}, "notes": ["The remaining notes are on the crystal's structure and ground state.", "r²SCAN can give a metal moments that are too large, or that the real one lacks, and can choose the wrong order."], "caution": "The crystal's structure or ground state is in some doubt; see the notes after the results.", "structure": {"cell": {"a": 6.33, "b": 3.517, "c": 7.475}, "sites": [["Nb", "4c", 0.0342, 0.25, 0.1677], ["Fe", "4c", 0.1355, 0.25, 0.5623], ["Si", "4c", 0.2654, 0.25, 0.8683]], "relaxed_in": "r²SCAN", "starting_structure": "a calculated one from the Materials Project"}, "values": {"log_moment_slope_with_log_volume": 1.72, "hydrostatic_bulk_modulus_GPa": 181}, "ground_state": {"method": "r²SCAN", "program": "dft", "energy_above_hull_meV_per_atom": 0, "magnetic_order": "antiferromagnetic"}, "notes_on_the_results": {"notes": ["With 2% less and more volume (steps of 0.02 in ln V), and the shape and atoms relaxed, in the same magnetic order, the pressure changes by +3.77 and −3.49 GPa, which is a bulk modulus of 181 GPa. Each 1% of volume changes a by 0.28%, b by 0.32% and c by 0.40%.", "The integral of the spin density's size, which is 0.92 μB per atom, changes by −3.59% when squeezed and by +3.29% when stretched, so d ln m/d ln V is 1.72.", "The remaining notes are on the crystal's structure and ground state.", "Learned potentials relaxed some other structures of this formula and put them higher, and DFT didn't calculate them, so one may still be lower."]}, "run_times": {"this_property": ["r²SCAN relaxation in a fixed cell, 6 runs (12 atoms, 540 k-points, spin-polarised): from 29 s (2 steps) to 1.8 min (4 steps) on 16 vCPUs (AMD EPYC), summing to 5.2 min."]}}